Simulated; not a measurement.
{"material": "amorphous B₀.₉Nb₀.₁O₁.₆ on 4H-SiC", "family": "amorphous insulators on GaN and silicon carbide", "design": {"channel": "4H-SiC", "host": "B", "guest": "Nb", "share": 0.1, "nitrogen": 0}, "what": "one periodic stack of amorphous B₀.₉Nb₀.₁O₁.₆ and 4H-SiC(0001), with two interfaces", "formula": "Nb5B41C120H24O86Si120", "method": "Quenched from the melt with the learned potential PET-MAD, and partly relaxed in r²SCAN with the channel's inner planes held. The barriers use this stack's line-up, HSE06 edges for the channel, and dielectric-dependent PBE0 edges for the vibrating glass. The channel is two mirrored halves, whose backs are capped with hydrogen and face each other across a gap.", "check_against_measurements": {"summary": "Barriers for holes were compared with 18 photoemission values from three groups, mostly of simple oxides on GaN. A change of insulator within one group's values was 0.63 eV off, against 1.03 eV for predicting no change, but among the metal oxides alone it was hardly better than predicting no change. Barriers for electrons failed the same check (1.6 eV off, no better than no change), and oxynitrides, the interface's own dipole and the other properties are unchecked.", "properties": {"barrier for holes": {"bar": "missed, with an error in a change of 0.63 eV, where 0.5 was allowed and predicting no change gives 1.03", "least_change_taken_as_resolved": "0.65 eV"}}, "failed": {"barrier for electrons": "an error in a change of 1.63 eV, against a bar of 0.50 and 1.60 for predicting no change"}}, "known_limit": "Against 12 measured cases on GaN and SiC, ten of this method's conduction edges were within about 0.8 eV, as often high as low. MgO's was about 3 eV too low, and that of an oxide of Al and Ti 1.5 eV too high. So a change in the barrier for electrons between insulators was no better than predicting none.", "caveats": ["By our own rule, a cell is partly crystallised if its cations' strongest Bragg peak is over half a perfect crystal's. Glassy ones have 0.15 to 0.4 of it, and some lie between.", "The hybrid's gaps of these glasses can miss those of real films by about 2 eV either way. Silica's is 9.9 eV against a measured 8.9 (Afanas'ev and Stesmans, 2000), and MgO's barriers on GaN are 2.3 eV for holes and 0.1 for electrons, against a measured 1.2 and 2.8 (Supardan and colleagues, 2019)."], "quench_ps": 13.8, "partly_crystallised": false, "strongest_bragg_peak_of_the_cations": 0.15, "barriers_ev": {"electrons": 0.576, "holes": 4.251}, "r2scan_gap_at_one_k_point_ev": 0.532, "largest_force_left_ev_angstrom": 0.241, "structure_from_learned_potential": {"lattice_angstrom": [[9.228, 5.328, 0.0], [-9.228, 5.328, 0.0], [0.0, 0.0, 47.835]], "sites_fractional": [["Si", 0.9975, 0.5003, 0.5714], ["Si", 0.1584, 0.8337, 0.5718], ["Si", 0.9985, 0.9943, 0.574], ["Si", 0.1638, 0.3394, 0.5737], ["Si", 0.3307, 0.6701, 0.5718], ["Si", 0.3312, 0.1681, 0.572], ["Si", 0.5024, 0.5075, 0.5725], ["Si", 0.6633, 0.8316, 0.5719], ["Si", 0.4912, 0.007, 0.5743], ["Si", 0.6707, 0.3333, 0.573], ["Si", 0.8365, 0.672, 0.5716], ["Si", 0.829, 0.1675, 0.5713], ["C", 0.1645, 0.6685, 0.5592], ["C", 0.3275, 0.0003, 0.5591], ["C", 0.1634, 0.1696, 0.5615], ["C", 0.333, 0.5031, 0.5598], ["C", 0.4975, 0.8395, 0.561], ["C", 0.5021, 0.3373, 0.5612], ["C", 0.6675, 0.6686, 0.5586], ["C", 0.8324, 0.0, 0.561], ["C", 0.6609, 0.1649, 0.559], ["C", 0.8319, 0.5015, 0.5595], ["C", 0.998, 0.8351, 0.5572], ["C", 0.9975, 0.3336, 0.5588], ["Si", 0.1662, 0.667, 0.52], ["Si", 0.3323, 0.9997, 0.5201], ["Si", 0.1656, 0.1669, 0.521], ["Si", 0.3331, 0.5004, 0.5203], ["Si", 0.4994, 0.8351, 0.5207], ["Si", 0.5009, 0.3343, 0.5208], ["Si", 0.667, 0.6669, 0.5198], ["Si", 0.8335, 0.9996, 0.5207], ["Si", 0.665, 0.1659, 0.5201], ["Si", 0.833, 0.5001, 0.5201], ["Si", 0.9998, 0.8339, 0.5193], ["Si", 0.9999, 0.3334, 0.5199], ["C", 0.1667, 0.5, 0.5072], ["C", 0.3333, 0.8333, 0.5072], ["C", 0.1667, 1.0, 0.5072], ["C", 0.3333, 0.3333, 0.5072], ["C", 0.5, 0.6667, 0.5072], ["C", 0.5, 0.1667, 0.5072], ["C", 0.6667, 0.5, 0.5072], ["C", 0.8333, 0.8333, 0.5072], ["C", 0.6667, 1.0, 0.5072], ["C", 0.8333, 0.3333, 0.5072], ["C", 0.0, 0.6667, 0.5072], ["C", 0.0, 0.1667, 0.5072], ["Si", 0.1667, 0.5, 0.4676], ["Si", 0.3333, 0.8333, 0.4676], ["Si", 0.1667, 1.0, 0.4676], ["Si", 0.3333, 0.3333, 0.4676], ["Si", 0.5, 0.6667, 0.4676], ["Si", 0.5, 0.1667, 0.4676], ["Si", 0.6667, 0.5, 0.4676], ["Si", 0.8333, 0.8333, 0.4676], ["Si", 0.6667, 1.0, 0.4676], ["Si", 0.8333, 0.3333, 0.4676], ["Si", 0.0, 0.6667, 0.4676], ["Si", 0.0, 0.1667, 0.4676], ["C", 0.1667, 0.6667, 0.4544], ["C", 0.3333, 0.0, 0.4544], ["C", 0.1667, 0.1667, 0.4544], ["C", 0.3333, 0.5, 0.4544], ["C", 0.5, 0.8333, 0.4544], ["C", 0.5, 0.3333, 0.4544], ["C", 0.6667, 0.6667, 0.4544], ["C", 0.8333, 0.0, 0.4544], ["C", 0.6667, 0.1667, 0.4544], ["C", 0.8333, 0.5, 0.4544], ["C", 0.0, 0.8333, 0.4544], ["C", 0.0, 0.3333, 0.4544], ["Si", 0.1667, 0.6667, 0.415], ["Si", 0.3333, 0.0, 0.415], ["Si", 0.1667, 0.1667, 0.415], ["Si", 0.3333, 0.5, 0.415], ["Si", 0.5, 0.8333, 0.415], ["Si", 0.5, 0.3333, 0.415], ["Si", 0.6667, 0.6667, 0.415], ["Si", 0.8333, 0.0, 0.415], ["Si", 0.6667, 0.1667, 0.415], ["Si", 0.8333, 0.5, 0.415], ["Si", 0.0, 0.8333, 0.415], ["Si", 0.0, 0.3333, 0.415], ["C", 1.0, 0.5, 0.4019], ["C", 0.1667, 0.8333, 0.4019], ["C", 0.0, 0.0, 0.4019], ["C", 0.1667, 0.3333, 0.4019], ["C", 0.3333, 0.6667, 0.4019], ["C", 0.3333, 0.1667, 0.4019], ["C", 0.5, 0.5, 0.4019], ["C", 0.6667, 0.8333, 0.4019], ["C", 0.5, 1.0, 0.4019], ["C", 0.6667, 0.3333, 0.4019], ["C", 0.8333, 0.6667, 0.4019], ["C", 0.8333, 0.1667, 0.4019], ["Si", 1.0, 0.5, 0.3623], ["Si", 0.1667, 0.8333, 0.3623], ["Si", 0.0, 0.0, 0.3623], ["Si", 0.1667, 0.3333, 0.3623], ["Si", 0.3333, 0.6667, 0.3623], ["Si", 0.3333, 0.1667, 0.3623], ["Si", 0.5, 0.5, 0.3623], ["Si", 0.6667, 0.8333, 0.3623], ["Si", 0.5, 1.0, 0.3623], ["Si", 0.6667, 0.3333, 0.3623], ["Si", 0.8333, 0.6667, 0.3623], ["Si", 0.8333, 0.1667, 0.3623], ["C", 0.1667, 0.6667, 0.3492], ["C", 0.3333, 0.0, 0.3492], ["C", 0.1667, 0.1667, 0.3492], ["C", 0.3333, 0.5, 0.3492], ["C", 0.5, 0.8333, 0.3492], ["C", 0.5, 0.3333, 0.3492], ["C", 0.6667, 0.6667, 0.3492], ["C", 0.8333, 0.0, 0.3492], ["C", 0.6667, 0.1667, 0.3492], ["C", 0.8333, 0.5, 0.3492], ["C", 0.0, 0.8333, 0.3492], ["C", 0.0, 0.3333, 0.3492], ["H", 0.1667, 0.6667, 0.3268], ["H", 0.3333, 0.0, 0.3268], ["H", 0.1667, 0.1667, 0.3268], ["H", 0.3333, 0.5, 0.3268], ["H", 0.5, 0.8333, 0.3268], ["H", 0.5, 0.3333, 0.3268], ["H", 0.6667, 0.6667, 0.3268], ["H", 0.8333, 0.0, 0.3268], ["H", 0.6667, 0.1667, 0.3268], ["H", 0.8333, 0.5, 0.3268], ["H", 0.0, 0.8333, 0.3268], ["H", 0.0, 0.3333, 0.3268], ["Si", 0.0003, 0.5021, 0.0006], ["Si", 0.1642, 0.8328, 0.0006], ["Si", 0.9988, 0.9985, 0.9996], ["Si", 0.1711, 0.3376, 0.0004], ["Si", 0.3349, 0.6688, 0.9998], ["Si", 0.3308, 0.1643, 0.9978], ["Si", 0.4945, 0.4987, 0.9994], ["Si", 0.668, 0.8318, 0.0001], ["Si", 0.5065, 0.0036, 0.9986], ["Si", 0.667, 0.3328, 0.999], ["Si", 0.8311, 0.6664, 0.0006], ["Si", 0.8362, 0.1726, 0.9996], ["C", 0.1679, 0.668, 0.013], ["C", 0.3359, 0.0006, 0.0117], ["C", 0.1661, 0.1659, 0.0122], ["C", 0.3338, 0.5036, 0.014], ["C", 0.502, 0.8353, 0.0123], ["C", 0.4976, 0.3317, 0.0116], ["C", 0.6627, 0.6636, 0.0133], ["C", 0.8339, 0.002, 0.0125], ["C", 0.6678, 0.1679, 0.0133], ["C", 0.8325, 0.5002, 0.0133], ["C", 0.9991, 0.8337, 0.0138], ["C", 0.0037, 0.3364, 0.0133], ["Si", 0.1669, 0.6667, 0.0526], ["Si", 0.3343, 0.0007, 0.0519], ["Si", 0.1666, 0.1663, 0.0521], ["Si", 0.3336, 0.501, 0.0529], ["Si", 0.5005, 0.8339, 0.0522], ["Si", 0.4994, 0.3328, 0.0518], ["Si", 0.6655, 0.6657, 0.0526], ["Si", 0.8335, 0.0005, 0.0523], ["Si", 0.6666, 0.1667, 0.0524], ["Si", 0.8329, 0.4998, 0.0525], ["Si", 0.9998, 0.8335, 0.0528], ["Si", 0.0007, 0.3338, 0.0526], ["C", 0.1667, 0.5, 0.0657], ["C", 0.3333, 0.8333, 0.0657], ["C", 0.1667, 1.0, 0.0657], ["C", 0.3333, 0.3333, 0.0657], ["C", 0.5, 0.6667, 0.0657], ["C", 0.5, 0.1667, 0.0657], ["C", 0.6667, 0.5, 0.0657], ["C", 0.8333, 0.8333, 0.0657], ["C", 0.6667, 1.0, 0.0657], ["C", 0.8333, 0.3333, 0.0657], ["C", 0.0, 0.6667, 0.0657], ["C", 0.0, 0.1667, 0.0657], ["Si", 0.1667, 0.5, 0.1053], ["Si", 0.3333, 0.8333, 0.1053], ["Si", 0.1667, 1.0, 0.1053], ["Si", 0.3333, 0.3333, 0.1053], ["Si", 0.5, 0.6667, 0.1053], ["Si", 0.5, 0.1667, 0.1053], ["Si", 0.6667, 0.5, 0.1053], ["Si", 0.8333, 0.8333, 0.1053], ["Si", 0.6667, 1.0, 0.1053], ["Si", 0.8333, 0.3333, 0.1053], ["Si", 0.0, 0.6667, 0.1053], ["Si", 0.0, 0.1667, 0.1053], ["C", 0.1667, 0.6667, 0.1185], ["C", 0.3333, 0.0, 0.1185], ["C", 0.1667, 0.1667, 0.1185], ["C", 0.3333, 0.5, 0.1185], ["C", 0.5, 0.8333, 0.1185], ["C", 0.5, 0.3333, 0.1185], ["C", 0.6667, 0.6667, 0.1185], ["C", 0.8333, 0.0, 0.1185], ["C", 0.6667, 0.1667, 0.1185], ["C", 0.8333, 0.5, 0.1185], ["C", 0.0, 0.8333, 0.1185], ["C", 0.0, 0.3333, 0.1185], ["Si", 0.1667, 0.6667, 0.1579], ["Si", 0.3333, 0.0, 0.1579], ["Si", 0.1667, 0.1667, 0.1579], ["Si", 0.3333, 0.5, 0.1579], ["Si", 0.5, 0.8333, 0.1579], ["Si", 0.5, 0.3333, 0.1579], ["Si", 0.6667, 0.6667, 0.1579], ["Si", 0.8333, 0.0, 0.1579], ["Si", 0.6667, 0.1667, 0.1579], ["Si", 0.8333, 0.5, 0.1579], ["Si", 0.0, 0.8333, 0.1579], ["Si", 0.0, 0.3333, 0.1579], ["C", 1.0, 0.5, 0.171], ["C", 0.1667, 0.8333, 0.171], ["C", 0.0, 0.0, 0.171], ["C", 0.1667, 0.3333, 0.171], ["C", 0.3333, 0.6667, 0.171], ["C", 0.3333, 0.1667, 0.171], ["C", 0.5, 0.5, 0.171], ["C", 0.6667, 0.8333, 0.171], ["C", 0.5, 1.0, 0.171], ["C", 0.6667, 0.3333, 0.171], ["C", 0.8333, 0.6667, 0.171], ["C", 0.8333, 0.1667, 0.171], ["Si", 1.0, 0.5, 0.2105], ["Si", 0.1667, 0.8333, 0.2105], ["Si", 0.0, 0.0, 0.2105], ["Si", 0.1667, 0.3333, 0.2105], ["Si", 0.3333, 0.6667, 0.2105], ["Si", 0.3333, 0.1667, 0.2105], ["Si", 0.5, 0.5, 0.2105], ["Si", 0.6667, 0.8333, 0.2105], ["Si", 0.5, 1.0, 0.2105], ["Si", 0.6667, 0.3333, 0.2105], ["Si", 0.8333, 0.6667, 0.2105], ["Si", 0.8333, 0.1667, 0.2105], ["C", 0.1667, 0.6667, 0.2237], ["C", 0.3333, 0.0, 0.2237], ["C", 0.1667, 0.1667, 0.2237], ["C", 0.3333, 0.5, 0.2237], ["C", 0.5, 0.8333, 0.2237], ["C", 0.5, 0.3333, 0.2237], ["C", 0.6667, 0.6667, 0.2237], ["C", 0.8333, 0.0, 0.2237], ["C", 0.6667, 0.1667, 0.2237], ["C", 0.8333, 0.5, 0.2237], ["C", 0.0, 0.8333, 0.2237], ["C", 0.0, 0.3333, 0.2237], ["H", 0.1667, 0.6667, 0.2461], ["H", 0.3333, 0.0, 0.2461], ["H", 0.1667, 0.1667, 0.2461], ["H", 0.3333, 0.5, 0.2461], ["H", 0.5, 0.8333, 0.2461], ["H", 0.5, 0.3333, 0.2461], ["H", 0.6667, 0.6667, 0.2461], ["H", 0.8333, 0.0, 0.2461], ["H", 0.6667, 0.1667, 0.2461], ["H", 0.8333, 0.5, 0.2461], ["H", 0.0, 0.8333, 0.2461], ["H", 0.0, 0.3333, 0.2461], ["B", 0.0564, 0.7226, 0.6635], ["B", 0.563, 0.2669, 0.7365], ["B", 0.731, 0.9356, 0.7351], ["O", 0.5842, 0.2795, 0.7971], ["O", 0.0554, 0.7287, 0.6918], ["O", 0.7703, 0.4512, 0.6682], ["O", 0.5854, 0.4499, 0.6966], ["O", 0.8062, 0.4779, 0.9182], ["O", 0.4787, 0.1569, 0.7185], ["O", 0.4885, 0.8385, 0.9295], ["O", 0.8001, 0.9496, 0.917], ["O", 0.1648, 0.3726, 0.6073], ["O", 0.0284, 0.586, 0.7828], ["B", 0.2099, 0.2867, 0.912], ["B", 0.7124, 0.5205, 0.6824], ["B", 0.2139, 0.8526, 0.9414], ["B", 0.8449, 0.4114, 0.7304], ["O", 0.5235, 0.4654, 0.7922], ["O", 0.813, 0.283, 0.6464], ["O", 0.4563, 0.9596, 0.6937], ["B", 0.9688, 0.0802, 0.7846], ["O", 0.9863, 0.7937, 0.6488], ["B", 0.6613, 0.8129, 0.6599], ["O", 0.8882, 0.149, 0.7842], ["B", 0.3306, 0.4206, 0.9522], ["O", 0.8261, 0.6814, 0.9672], ["O", 0.9853, 0.7794, 0.7988], ["O", 0.1129, 0.2209, 0.7065], ["B", 0.0505, 0.9269, 0.8035], ["O", 0.3291, 0.6056, 0.8068], ["O", 0.2388, 0.7492, 0.9299], ["O", 0.1884, 0.0842, 0.6765], ["O", 0.1187, 0.2808, 0.8925], ["O", 0.6964, 0.3207, 0.6068], ["B", 0.3365, 0.5755, 0.6806], ["B", 0.9879, 0.287, 0.8899], ["B", 0.399, 0.0971, 0.6215], ["O", 0.3659, 0.7151, 0.6839], ["O", 0.3208, 0.4142, 0.924], ["O", 0.8541, 0.1441, 0.8865], ["O", 0.9634, 0.3445, 0.9162], ["B", 0.5661, 0.1471, 0.8023], ["O", 0.993, 0.5013, 0.9664], ["O", 0.6811, 0.8278, 0.966], ["O", 0.043, 0.1008, 0.76], ["O", 0.8201, 0.1799, 0.605], ["B", 0.908, 0.3647, 0.8469], ["O", 0.9665, 0.9904, 0.8048], ["O", 0.7804, 0.6697, 0.6803], ["O", 0.2208, 0.8063, 0.7938], ["O", 0.3182, 0.1588, 0.9637], ["B", 0.8584, 0.778, 0.6615], ["B", 0.0705, 0.7225, 0.7923], ["O", 0.1293, 0.8294, 0.6054], ["O", 0.9747, 0.7874, 0.7338], ["O", 0.3853, 0.1075, 0.6498], ["O", 0.564, 0.6808, 0.6477], ["O", 0.2077, 0.1603, 0.9193], ["O", 0.9992, 0.3809, 0.867], ["O", 0.8076, 0.8667, 0.6546], ["O", 0.7684, 0.573, 0.8757], ["O", 0.4965, 0.3161, 0.754], ["B", 0.8271, 0.1962, 0.8053], ["O", 0.3408, 0.1633, 0.6059], ["O", 0.5198, 0.0093, 0.9643], ["O", 0.8637, 0.6964, 0.6052], ["O", 0.8495, 0.7212, 0.9144], ["O", 0.1992, 0.3535, 0.9666], ["O", 0.2542, 0.9777, 0.9278], ["B", 0.2588, 0.1015, 0.9378], ["B", 0.4807, 0.8527, 0.685], ["Nb", 0.0053, 0.2306, 0.7371], ["O", 0.5497, 0.7719, 0.7839], ["O", 0.7088, 0.3134, 0.7385], ["B", 0.997, 0.824, 0.6143], ["O", 0.1164, 0.6609, 0.6489], ["Nb", 0.8505, 0.3593, 0.9427], ["O", 0.9489, 0.3722, 0.7291], ["O", 0.6846, 0.5176, 0.8299], ["O", 0.9811, 0.9662, 0.7038], ["O", 0.3179, 0.6663, 0.6067], ["O", 0.9214, 0.3049, 0.8212], ["O", 0.5845, 0.8774, 0.739], ["O", 0.4132, 0.5246, 0.6948], ["O", 0.5559, 0.6457, 0.8239], ["O", 0.6761, 0.0823, 0.9231], ["O", 0.4644, 0.4881, 0.9654], ["B", 0.9735, 0.6877, 0.7156], ["O", 0.5143, 0.5387, 0.6066], ["B", 0.778, 0.0592, 0.9079], ["Nb", 0.1642, 0.5306, 0.6288], ["O", 0.3408, 0.6718, 0.9656], ["B", 0.4549, 0.4286, 0.6865], ["B", 0.5342, 0.3527, 0.7815], ["O", 0.8153, 0.079, 0.7283], ["B", 0.7555, 0.4992, 0.8521], ["O", 0.383, 0.3197, 0.6676], ["B", 0.5742, 0.6716, 0.6194], ["B", 0.5328, 0.105, 0.6983], ["B", 0.288, 0.9532, 0.8011], ["B", 0.5894, 0.541, 0.8166], ["O", 0.2271, 0.4864, 0.6627], ["O", 0.4685, 0.0295, 0.6085], ["O", 0.8473, 0.2006, 0.9664], ["O", 0.7908, 0.8485, 0.7371], ["B", 0.7771, 0.2644, 0.619], ["O", 0.9887, 0.9815, 0.9649], ["O", 0.8103, 0.4114, 0.8465], ["Nb", 0.8338, 0.8354, 0.943], ["O", 0.6797, 0.1249, 0.806], ["O", 0.1505, 0.8296, 0.967], ["Nb", 0.2014, 0.5708, 0.7776], ["B", 0.8082, 0.5861, 0.9034], ["B", 0.9197, 0.8738, 0.7259], ["B", 0.3555, 0.7491, 0.9417], ["O", 0.0013, 0.4939, 0.6054], ["O", 0.4324, 0.0229, 0.802], ["B", 0.4953, 0.7841, 0.7588], ["O", 0.8786, 0.5464, 0.7217], ["O", 0.6185, 0.8877, 0.6761], ["B", 0.3204, 0.1736, 0.6645], ["O", 0.1482, 0.3957, 0.7626], ["O", 0.1995, 0.0106, 0.8055], ["O", 0.9981, 0.9571, 0.6072], ["O", 0.6778, 0.3292, 0.9654], ["O", 0.3476, 0.7004, 0.753], ["B", 0.0989, 0.0931, 0.6956], ["B", 0.4798, 0.6761, 0.8053], ["B", 0.5659, 0.9771, 0.9394], ["O", 0.6518, 0.1976, 0.6833], ["O", 0.6431, 0.8022, 0.6056], ["B", 0.7396, 0.3099, 0.6668]]}, "structure_after_r2scan": {"lattice_angstrom": [[9.228, 5.328, 0.0], [-9.228, 5.328, 0.0], [0.0, 0.0, 47.835]], "sites_fractional": [["Si", 0.9984, 0.498, 0.5727], ["Si", 0.1609, 0.8324, 0.5715], ["Si", 0.999, 0.9967, 0.5731], ["Si", 0.1643, 0.3368, 0.5735], ["Si", 0.3316, 0.6679, 0.5722], ["Si", 0.3324, 0.1656, 0.5728], ["Si", 0.5022, 0.5052, 0.5727], ["Si", 0.6639, 0.8297, 0.5729], ["Si", 0.4921, 0.0027, 0.5735], ["Si", 0.6689, 0.3306, 0.5735], ["Si", 0.8352, 0.6693, 0.5716], ["Si", 0.8287, 0.1673, 0.5721], ["C", 0.1649, 0.6666, 0.5597], ["C", 0.3283, 0.9986, 0.5589], ["C", 0.1655, 0.1684, 0.5615], ["C", 0.3334, 0.5013, 0.5599], ["C", 0.4986, 0.8365, 0.5611], ["C", 0.5013, 0.3352, 0.5615], ["C", 0.6677, 0.6673, 0.5589], ["C", 0.8317, 0.9996, 0.5614], ["C", 0.6614, 0.1638, 0.5591], ["C", 0.8321, 0.4996, 0.5604], ["C", 0.9983, 0.8339, 0.5573], ["C", 0.9973, 0.3318, 0.5593], ["Si", 0.1662, 0.6665, 0.5201], ["Si", 0.3323, 0.9994, 0.5199], ["Si", 0.1662, 0.1668, 0.5208], ["Si", 0.3332, 0.5001, 0.5203], ["Si", 0.4997, 0.8343, 0.5206], ["Si", 0.5007, 0.3339, 0.5208], ["Si", 0.6671, 0.6668, 0.5199], ["Si", 0.8331, 0.9996, 0.5207], ["Si", 0.6652, 0.1659, 0.5201], ["Si", 0.833, 0.4997, 0.5204], ["Si", 0.9997, 0.8336, 0.5192], ["Si", 0.9996, 0.3331, 0.5201], ["C", 0.1667, 0.5, 0.5072], ["C", 0.3333, 0.8333, 0.5072], ["C", 0.1667, 1.0, 0.5072], ["C", 0.3333, 0.3333, 0.5072], ["C", 0.5, 0.6667, 0.5072], ["C", 0.5, 0.1667, 0.5072], ["C", 0.6667, 0.5, 0.5072], ["C", 0.8333, 0.8333, 0.5072], ["C", 0.6667, 1.0, 0.5072], ["C", 0.8333, 0.3333, 0.5072], ["C", 0.0, 0.6667, 0.5072], ["C", 0.0, 0.1667, 0.5072], ["Si", 0.1667, 0.5, 0.4676], ["Si", 0.3333, 0.8333, 0.4676], ["Si", 0.1667, 1.0, 0.4676], ["Si", 0.3333, 0.3333, 0.4676], ["Si", 0.5, 0.6667, 0.4676], ["Si", 0.5, 0.1667, 0.4676], ["Si", 0.6667, 0.5, 0.4676], ["Si", 0.8333, 0.8333, 0.4676], ["Si", 0.6667, 1.0, 0.4676], ["Si", 0.8333, 0.3333, 0.4676], ["Si", 0.0, 0.6667, 0.4676], ["Si", 0.0, 0.1667, 0.4676], ["C", 0.1667, 0.6667, 0.4544], ["C", 0.3333, 0.0, 0.4544], ["C", 0.1667, 0.1667, 0.4544], ["C", 0.3333, 0.5, 0.4544], ["C", 0.5, 0.8333, 0.4544], ["C", 0.5, 0.3333, 0.4544], ["C", 0.6667, 0.6667, 0.4544], ["C", 0.8333, 0.0, 0.4544], ["C", 0.6667, 0.1667, 0.4544], ["C", 0.8333, 0.5, 0.4544], ["C", 0.0, 0.8333, 0.4544], ["C", 0.0, 0.3333, 0.4544], ["Si", 0.1667, 0.6667, 0.415], ["Si", 0.3333, 0.0, 0.415], ["Si", 0.1667, 0.1667, 0.415], ["Si", 0.3333, 0.5, 0.415], ["Si", 0.5, 0.8333, 0.415], ["Si", 0.5, 0.3333, 0.415], ["Si", 0.6667, 0.6667, 0.415], ["Si", 0.8333, 0.0, 0.415], ["Si", 0.6667, 0.1667, 0.415], ["Si", 0.8333, 0.5, 0.415], ["Si", 0.0, 0.8333, 0.415], ["Si", 0.0, 0.3333, 0.415], ["C", 1.0, 0.5, 0.4019], ["C", 0.1667, 0.8333, 0.4019], ["C", 0.0, 0.0, 0.4019], ["C", 0.1667, 0.3333, 0.4019], ["C", 0.3333, 0.6667, 0.4019], ["C", 0.3333, 0.1667, 0.4019], ["C", 0.5, 0.5, 0.4019], ["C", 0.6667, 0.8333, 0.4019], ["C", 0.5, 1.0, 0.4019], ["C", 0.6667, 0.3333, 0.4019], ["C", 0.8333, 0.6667, 0.4019], ["C", 0.8333, 0.1667, 0.4019], ["Si", 1.0, 0.5, 0.3623], ["Si", 0.1667, 0.8333, 0.3623], ["Si", 0.0, 0.0, 0.3623], ["Si", 0.1667, 0.3333, 0.3623], ["Si", 0.3333, 0.6667, 0.3623], ["Si", 0.3333, 0.1667, 0.3623], ["Si", 0.5, 0.5, 0.3623], ["Si", 0.6667, 0.8333, 0.3623], ["Si", 0.5, 1.0, 0.3623], ["Si", 0.6667, 0.3333, 0.3623], ["Si", 0.8333, 0.6667, 0.3623], ["Si", 0.8333, 0.1667, 0.3623], ["C", 0.1667, 0.6667, 0.3492], ["C", 0.3333, 0.0, 0.3492], ["C", 0.1667, 0.1667, 0.3492], ["C", 0.3333, 0.5, 0.3492], ["C", 0.5, 0.8333, 0.3492], ["C", 0.5, 0.3333, 0.3492], ["C", 0.6667, 0.6667, 0.3492], ["C", 0.8333, 0.0, 0.3492], ["C", 0.6667, 0.1667, 0.3492], ["C", 0.8333, 0.5, 0.3492], ["C", 0.0, 0.8333, 0.3492], ["C", 0.0, 0.3333, 0.3492], ["H", 0.1667, 0.6667, 0.3268], ["H", 0.3333, 0.0, 0.3268], ["H", 0.1667, 0.1667, 0.3268], ["H", 0.3333, 0.5, 0.3268], ["H", 0.5, 0.8333, 0.3268], ["H", 0.5, 0.3333, 0.3268], ["H", 0.6667, 0.6667, 0.3268], ["H", 0.8333, 0.0, 0.3268], ["H", 0.6667, 0.1667, 0.3268], ["H", 0.8333, 0.5, 0.3268], ["H", 0.0, 0.8333, 0.3268], ["H", 0.0, 0.3333, 0.3268], ["Si", 0.0002, 0.5012, 0.0012], ["Si", 0.1641, 0.8323, 0.0009], ["Si", 0.9986, 0.9981, 0.0002], ["Si", 0.1704, 0.3366, 0.0008], ["Si", 0.3337, 0.6675, 0.0001], ["Si", 0.3306, 0.1638, 0.9982], ["Si", 0.494, 0.4979, 0.9998], ["Si", 0.6681, 0.8311, 0.0003], ["Si", 0.5057, 0.0018, 0.9989], ["Si", 0.6668, 0.3317, 0.9994], ["Si", 0.8305, 0.6655, 0.0009], ["Si", 0.8359, 0.1715, 0.0001], ["C", 0.1674, 0.6676, 0.0132], ["C", 0.3356, 0.0, 0.0117], ["C", 0.166, 0.1654, 0.0124], ["C", 0.3334, 0.5029, 0.0142], ["C", 0.5016, 0.834, 0.0124], ["C", 0.4978, 0.3313, 0.0116], ["C", 0.6624, 0.6628, 0.0134], ["C", 0.8337, 0.0014, 0.0127], ["C", 0.667, 0.1665, 0.0134], ["C", 0.8322, 0.4997, 0.0134], ["C", 0.9989, 0.8329, 0.0138], ["C", 0.0034, 0.3354, 0.0135], ["Si", 0.1668, 0.6665, 0.0527], ["Si", 0.3343, 0.0005, 0.0519], ["Si", 0.1664, 0.166, 0.0522], ["Si", 0.3334, 0.5009, 0.0529], ["Si", 0.5005, 0.8336, 0.0522], ["Si", 0.4995, 0.3326, 0.0518], ["Si", 0.6652, 0.6654, 0.0526], ["Si", 0.8334, 0.0004, 0.0523], ["Si", 0.6665, 0.1664, 0.0524], ["Si", 0.8328, 0.4998, 0.0526], ["Si", 0.9997, 0.8332, 0.0528], ["Si", 0.0007, 0.3336, 0.0527], ["C", 0.1667, 0.5, 0.0657], ["C", 0.3333, 0.8333, 0.0657], ["C", 0.1667, 1.0, 0.0657], ["C", 0.3333, 0.3333, 0.0657], ["C", 0.5, 0.6667, 0.0657], ["C", 0.5, 0.1667, 0.0657], ["C", 0.6667, 0.5, 0.0657], ["C", 0.8333, 0.8333, 0.0657], ["C", 0.6667, 1.0, 0.0657], ["C", 0.8333, 0.3333, 0.0657], ["C", 0.0, 0.6667, 0.0657], ["C", 0.0, 0.1667, 0.0657], ["Si", 0.1667, 0.5, 0.1053], ["Si", 0.3333, 0.8333, 0.1053], ["Si", 0.1667, 1.0, 0.1053], ["Si", 0.3333, 0.3333, 0.1053], ["Si", 0.5, 0.6667, 0.1053], ["Si", 0.5, 0.1667, 0.1053], ["Si", 0.6667, 0.5, 0.1053], ["Si", 0.8333, 0.8333, 0.1053], ["Si", 0.6667, 1.0, 0.1053], ["Si", 0.8333, 0.3333, 0.1053], ["Si", 0.0, 0.6667, 0.1053], ["Si", 0.0, 0.1667, 0.1053], ["C", 0.1667, 0.6667, 0.1185], ["C", 0.3333, 0.0, 0.1185], ["C", 0.1667, 0.1667, 0.1185], ["C", 0.3333, 0.5, 0.1185], ["C", 0.5, 0.8333, 0.1185], ["C", 0.5, 0.3333, 0.1185], ["C", 0.6667, 0.6667, 0.1185], ["C", 0.8333, 0.0, 0.1185], ["C", 0.6667, 0.1667, 0.1185], ["C", 0.8333, 0.5, 0.1185], ["C", 0.0, 0.8333, 0.1185], ["C", 0.0, 0.3333, 0.1185], ["Si", 0.1667, 0.6667, 0.1579], ["Si", 0.3333, 0.0, 0.1579], ["Si", 0.1667, 0.1667, 0.1579], ["Si", 0.3333, 0.5, 0.1579], ["Si", 0.5, 0.8333, 0.1579], ["Si", 0.5, 0.3333, 0.1579], ["Si", 0.6667, 0.6667, 0.1579], ["Si", 0.8333, 0.0, 0.1579], ["Si", 0.6667, 0.1667, 0.1579], ["Si", 0.8333, 0.5, 0.1579], ["Si", 0.0, 0.8333, 0.1579], ["Si", 0.0, 0.3333, 0.1579], ["C", 1.0, 0.5, 0.171], ["C", 0.1667, 0.8333, 0.171], ["C", 0.0, 0.0, 0.171], ["C", 0.1667, 0.3333, 0.171], ["C", 0.3333, 0.6667, 0.171], ["C", 0.3333, 0.1667, 0.171], ["C", 0.5, 0.5, 0.171], ["C", 0.6667, 0.8333, 0.171], ["C", 0.5, 1.0, 0.171], ["C", 0.6667, 0.3333, 0.171], ["C", 0.8333, 0.6667, 0.171], ["C", 0.8333, 0.1667, 0.171], ["Si", 1.0, 0.5, 0.2105], ["Si", 0.1667, 0.8333, 0.2105], ["Si", 0.0, 0.0, 0.2105], ["Si", 0.1667, 0.3333, 0.2105], ["Si", 0.3333, 0.6667, 0.2105], ["Si", 0.3333, 0.1667, 0.2105], ["Si", 0.5, 0.5, 0.2105], ["Si", 0.6667, 0.8333, 0.2105], ["Si", 0.5, 1.0, 0.2105], ["Si", 0.6667, 0.3333, 0.2105], ["Si", 0.8333, 0.6667, 0.2105], ["Si", 0.8333, 0.1667, 0.2105], ["C", 0.1667, 0.6667, 0.2237], ["C", 0.3333, 0.0, 0.2237], ["C", 0.1667, 0.1667, 0.2237], ["C", 0.3333, 0.5, 0.2237], ["C", 0.5, 0.8333, 0.2237], ["C", 0.5, 0.3333, 0.2237], ["C", 0.6667, 0.6667, 0.2237], ["C", 0.8333, 0.0, 0.2237], ["C", 0.6667, 0.1667, 0.2237], ["C", 0.8333, 0.5, 0.2237], ["C", 0.0, 0.8333, 0.2237], ["C", 0.0, 0.3333, 0.2237], ["H", 0.1667, 0.6667, 0.2461], ["H", 0.3333, 0.0, 0.2461], ["H", 0.1667, 0.1667, 0.2461], ["H", 0.3333, 0.5, 0.2461], ["H", 0.5, 0.8333, 0.2461], ["H", 0.5, 0.3333, 0.2461], ["H", 0.6667, 0.6667, 0.2461], ["H", 0.8333, 0.0, 0.2461], ["H", 0.6667, 0.1667, 0.2461], ["H", 0.8333, 0.5, 0.2461], ["H", 0.0, 0.8333, 0.2461], ["H", 0.0, 0.3333, 0.2461], ["B", 0.043, 0.662, 0.6718], ["B", 0.5716, 0.1983, 0.7518], ["B", 0.7362, 0.8809, 0.742], ["O", 0.6177, 0.245, 0.8138], ["O", 0.0335, 0.626, 0.6994], ["O", 0.7564, 0.3975, 0.6731], ["O", 0.5557, 0.3756, 0.6984], ["O", 0.8128, 0.4876, 0.9206], ["O", 0.4873, 0.0959, 0.7326], ["O", 0.4853, 0.8319, 0.93], ["O", 0.7958, 0.9387, 0.9164], ["O", 0.1648, 0.3626, 0.6073], ["O", 0.0756, 0.5893, 0.7831], ["B", 0.2082, 0.2882, 0.9123], ["B", 0.6905, 0.46, 0.6873], ["B", 0.2127, 0.8531, 0.9415], ["B", 0.8382, 0.3428, 0.7398], ["O", 0.5445, 0.4169, 0.8049], ["O", 0.718, 0.1936, 0.6476], ["O", 0.4566, 0.919, 0.7007], ["B", 0.0165, 0.0577, 0.7913], ["O", 0.9724, 0.7313, 0.6612], ["B", 0.6647, 0.7809, 0.6651], ["O", 0.9322, 0.1225, 0.7923], ["B", 0.3292, 0.4205, 0.9527], ["O", 0.8258, 0.6801, 0.9673], ["O", 0.0563, 0.7928, 0.801], ["O", 0.1133, 0.1645, 0.7104], ["B", 0.1305, 0.9338, 0.8107], ["O", 0.3319, 0.5474, 0.8127], ["O", 0.2374, 0.7499, 0.9298], ["O", 0.1926, 0.0272, 0.6819], ["O", 0.1194, 0.2846, 0.8921], ["O", 0.6855, 0.3117, 0.6076], ["B", 0.3414, 0.5435, 0.6806], ["B", 0.9828, 0.2805, 0.8905], ["B", 0.3964, 0.0796, 0.6212], ["O", 0.3672, 0.6792, 0.6875], ["O", 0.3177, 0.4152, 0.9243], ["O", 0.8544, 0.1371, 0.8871], ["O", 0.959, 0.3406, 0.9161], ["B", 0.6203, 0.1198, 0.8161], ["O", 0.9942, 0.4984, 0.9668], ["O", 0.6842, 0.8287, 0.9662], ["O", 0.0577, 0.0514, 0.7644], ["O", 0.8134, 0.1759, 0.606], ["B", 0.96, 0.4005, 0.842], ["O", 0.0578, 0.009, 0.8134], ["O", 0.7526, 0.6079, 0.6881], ["O", 0.2763, 0.787, 0.8027], ["O", 0.3177, 0.1596, 0.9639], ["B", 0.8469, 0.7192, 0.6707], ["B", 0.1309, 0.7223, 0.7958], ["O", 0.1288, 0.8302, 0.6056], ["O", 0.9651, 0.7165, 0.7391], ["O", 0.3775, 0.0738, 0.6496], ["O", 0.5671, 0.6684, 0.6485], ["O", 0.202, 0.1606, 0.9202], ["O", 0.9861, 0.3713, 0.8666], ["O", 0.8083, 0.8187, 0.6635], ["O", 0.8928, 0.6026, 0.8767], ["O", 0.5075, 0.2438, 0.7706], ["B", 0.8892, 0.1957, 0.8107], ["O", 0.3421, 0.1531, 0.6067], ["O", 0.5187, 0.0043, 0.9644], ["O", 0.8672, 0.7002, 0.6057], ["O", 0.8817, 0.7372, 0.9145], ["O", 0.1982, 0.3522, 0.967], ["O", 0.2519, 0.9789, 0.928], ["B", 0.2567, 0.1026, 0.9383], ["B", 0.4817, 0.8152, 0.6902], ["Nb", 0.0149, 0.1787, 0.7421], ["O", 0.5554, 0.7207, 0.7914], ["O", 0.7172, 0.2432, 0.7535], ["B", 0.9983, 0.829, 0.6093], ["O", 0.123, 0.6317, 0.6541], ["Nb", 0.8505, 0.3579, 0.9437], ["O", 0.9508, 0.317, 0.7362], ["O", 0.6935, 0.4958, 0.8465], ["O", 0.9913, 0.9099, 0.7112], ["O", 0.3217, 0.664, 0.6073], ["O", 0.9899, 0.3359, 0.8171], ["O", 0.5905, 0.8251, 0.7466], ["O", 0.4133, 0.4869, 0.695], ["O", 0.5577, 0.6021, 0.8327], ["O", 0.675, 0.0738, 0.9234], ["O", 0.4628, 0.4871, 0.9657], ["B", 0.9526, 0.6057, 0.7228], ["O", 0.5175, 0.5354, 0.6068], ["B", 0.7757, 0.0502, 0.9082], ["Nb", 0.172, 0.5228, 0.629], ["O", 0.3353, 0.6679, 0.9658], ["B", 0.4362, 0.3767, 0.6876], ["B", 0.5573, 0.3018, 0.7967], ["O", 0.8222, 0.0257, 0.7363], ["B", 0.8315, 0.5289, 0.8534], ["O", 0.3521, 0.2696, 0.6693], ["B", 0.5789, 0.6674, 0.62], ["B", 0.5348, 0.0596, 0.7088], ["B", 0.3521, 0.9289, 0.8122], ["B", 0.6023, 0.5031, 0.8286], ["O", 0.2419, 0.4646, 0.6606], ["O", 0.4688, 0.0173, 0.6079], ["O", 0.847, 0.1994, 0.9667], ["O", 0.7939, 0.7923, 0.7432], ["B", 0.7393, 0.2308, 0.6201], ["O", 0.9888, 0.9818, 0.9652], ["O", 0.9039, 0.4871, 0.8347], ["Nb", 0.8384, 0.8348, 0.9436], ["O", 0.7485, 0.1219, 0.8186], ["O", 0.151, 0.8296, 0.9672], ["Nb", 0.2029, 0.5098, 0.7837], ["B", 0.8597, 0.6067, 0.9047], ["B", 0.9208, 0.8117, 0.732], ["B", 0.3513, 0.7444, 0.9419], ["O", 0.0068, 0.4929, 0.6068], ["O", 0.4965, 0.9864, 0.8152], ["B", 0.5014, 0.7294, 0.7661], ["O", 0.849, 0.4692, 0.7311], ["O", 0.6215, 0.8509, 0.6829], ["B", 0.3088, 0.1264, 0.6664], ["O", 0.162, 0.3412, 0.7662], ["O", 0.2764, 0.0004, 0.8166], ["O", 0.999, 0.9594, 0.6068], ["O", 0.6789, 0.3274, 0.9657], ["O", 0.3549, 0.6407, 0.7606], ["B", 0.1019, 0.0351, 0.7009], ["B", 0.4832, 0.6247, 0.8126], ["B", 0.5642, 0.97, 0.9398], ["O", 0.6517, 0.1666, 0.695], ["O", 0.6467, 0.7995, 0.6068], ["B", 0.7039, 0.25, 0.6718]]}, "definitions": "The barrier for holes is the channel's valence edge less the insulator's, and that for electrons is the insulator's conduction edge less the channel's. By our own rule, the glass's valence edge passes over one filled level for every 20 anions, which in oxides usually puts it 0.2 to 0.7 eV under the highest, and with nitrogen can put it further. Its conduction edge passes over up to as many empty levels that are spread over fewer than ten atoms.", "run_times": ["r²SCAN and HSE06 on the channel's crystal (8 atoms): 8 s on 16 vCPUs (Intel Xeon).", "melt, quench and vibrations of the glass with PET-MAD, 6 runs (130 atoms): 2,353 to 3,696 s each on 4 vCPUs (AMD EPYC).", "r²SCAN relaxation of the glass in the DFT code, 6 runs (130 atoms): 389 to 1,082 s each on 16 vCPUs (AMD EPYC, Intel Xeon).", "levels of the glass in the DFT code, once with HSE06 and twice with dielectric-dependent PBE0, 6 runs (130 atoms): 243 to 851 s each on 16 vCPUs (AMD EPYC, Intel Xeon).", "melt and quench of the insulator on the channel with PET-MAD, 10 runs (300 atoms): 945 to 2,465 s each on 16 vCPUs (AMD EPYC).", "r²SCAN relaxation of the stack in the DFT code, 10 runs (396 atoms): 237 to 550 s each on 16 vCPUs (AMD EPYC, Intel Xeon)."]}